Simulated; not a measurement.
{"formula": "YbCd6", "space_group": "I23", "property": "the elastic constants, and the bulk, shear and Young's moduli, in a hybrid", "method": {"name": "small strains in a hybrid, starting from the crystal as relaxed in HSEsol", "program": "dft", "run_in": "HSEsol", "in_general": "The crystal is strained slightly along each independent direction, in the hybrid that relaxed it and its own magnetic order. Each cell's atoms are relaxed on a coarse k-mesh, and r²SCAN's change of stress on a fine one corrects for that, except in a magnetic or correlated insulator, or where a strain nearly closes r²SCAN's gap. The moduli are Hill's means at 0 K. The DFT code relaxes the crystal and each strained cell's atoms, and gives the stresses. Our own scripts combine them and fit the constants.", "caveats": ["In the real crystal, the Cd₄ tetrahedron at the centre of each cluster takes several orientations at random. Here they all have the same idealised one, with corners on the threefold axes."]}, "values": {"bulk_modulus_in_GPa": null, "shear_modulus_in_GPa": null, "Young's_modulus_in_GPa": null}, "structure": {"cell": {"a": 15.52}, "sites": [["Yb", "24f", -0.0018, 0.1872, 0.3], ["Cd", "24f", -0.0002, 0.2392, 0.0929], ["Cd", "8c", 0.4342, 0.4342, 0.4342], ["Cd", "24f", 0.1998, 0.1173, 0.3401], ["Cd", "8c", 0.1574, 0.1574, 0.1574], ["Cd", "24f", -0.0014, 0.4045, 0.3426], ["Cd", "12d", 0.4078, 0, 0], ["Cd", "8c", 0.8285, 0.8285, 0.8285], ["Cd", "24f", 0.7998, 0.8839, 0.6544], ["Cd", "12e", 0.1852, 0, 0.5]], "relaxed_in": "HSEsol", "starting_structure": "one of 1971 from the Crystallography Open Database, in which we moved one misplaced Cd site"}, "notes_on_the_results": {"notes": ["There are no elastic constants in HSEsol. The strained cells are first relaxed in r²SCAN, from HSEsol's structure. There a strain of about 2% moves atoms by up to 0.73 Å, too far for the stresses to be taken as linear in it. So in that functional, and at that lattice, the crystal is very soft along that motion, or unstable. Atoms of the site Cd2 move furthest, one of them roughly along [110], under the strain ε₃ = −2%, ε₆ = +3%."]}, "run_times": {"this_calculation": ["r²SCAN relaxation in a fixed cell for the elastic constants (84 atoms, 4×4×4 k-mesh, 4 steps): 52 min on 16 vCPUs (Intel Xeon).", "r²SCAN relaxation in a fixed cell for the elastic constants, 2 runs (84 atoms, 4×4×4 k-mesh): 6.5 h (11 steps) and 7.5 h (8 steps) on 32 vCPUs (Intel Xeon).", "Together these used 460 vCPU-hours."]}}